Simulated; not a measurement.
{"formula": "Zr2PdH2", "space_group": "I4/mmm", "property": "surface energy and work function", "of": {"face": "(1 0 3)", "termination": "H, with Zr at 0.45 Å beneath it as cut"}, "method": {"name": "r²SCAN on a slab", "program": "dft"}, "notes": ["The cut breaks 19.7 Zr–Zr (3.22 to 3.56 Å), 15.8 Zr–Pd (2.89 Å), 7.9 Zr–H (2.09 Å) and 3.9 Pd–Pd (3.22 Å) bonds per nm², for the two new faces together.", "The slab is bare and stoichiometric. A learned potential (PET-OMat) chose its cut and starting positions, from which r²SCAN relaxed it."], "caution": "Some of these results are doubtful; see the notes after them.", "structure": {"cell": {"a": 3.216, "c": 12.487}, "sites": [["Zr", "4e", 0, 0, 0.3574], ["Pd", "2a", 0, 0, 0], ["H", "4d", 0, 0.5, 0.25]], "relaxed_in": "r²SCAN", "starting_structure": "a calculated one from the Materials Project", "slab": {"atoms": 30, "thickness_A": 15.3, "surface_cell": {"a": 3.22, "b": 8.05, "gamma": 101.5}}}, "values": {"surface_energy_J_per_m2": null, "work_function_eV": null}, "ground_state": {"method": "r²SCAN", "program": "dft", "energy_above_hull_meV_per_atom": 61, "magnetic_order": "none"}, "notes_on_the_results": {"notes": ["More than 3.5 Å below the face, neighbouring atoms move 0.6 Å against each other as the slab relaxes, so it may no longer be a piece of this crystal. So its figures are unreliable, and none is given as a value."], "on_the_method": {"known_error": "None applies, since it gives no value."}}, "run_times": {"this_property": ["The learned potential PET-OMat, first guess at the structure, which DFT may not use (5 atoms): 9 s on 4 vCPUs (AMD EPYC).", "The learned potential PET-OMat, screening and relaxations of candidate slabs, 3 runs (at most 112 atoms): from 39 s (1 face) to 4.4 min (12 faces) on 16 vCPUs (AMD EPYC), summing to 5.9 min.", "r²SCAN relaxation in a fixed cell, 4 runs (cell with vacuum): from 17 s (15 atoms, 144 k-points, 4 steps) to 63 s (25 atoms, 72 k-points, 6 steps) on 16 vCPUs (AMD EPYC), summing to 3.2 min.", "r²SCAN single point, 4 runs: from 14 s (10 atoms, 1,785 k-points) to 61 s (50 atoms, 85 k-points, cell with vacuum) on 16 vCPUs (AMD EPYC), summing to 3.0 min.", "r²SCAN single point, 4 runs: from 29 s (5 atoms, 3,179 k-points) to 53 s (5 atoms, 3,213 k-points) on 4 vCPUs (AMD EPYC), summing to 2.7 min.", "Together these used 3.4 vCPU-hours.", "These runs were for 4 cuts of its faces together."]}}